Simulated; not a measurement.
{"formula": "EuZnGeS4", "space_group": "Fddd", "property": "a calculation that gave no result", "of": "relaxed structure and ground state", "method": {"name": "LAK", "program": "VASP 6.6.1", "in_general": "The crystal is relaxed with density functional theory in VASP, a plane-wave PAW code, using LAK, a meta-GGA functional, with spin. DFT starts from a learned potential's guess (PET-MAD or PET-OMat) where that lies near the starting structure, and from the starting structure too where the guess goes far. A few collinear magnetic orders are tried wherever a moment survives, and the relaxation keeps the starting symmetry unless such an order lowers it. All this is at 0 K, for perfectly ordered crystals, without zero-point energy, spin–orbit coupling, a Hubbard U or long-range dispersion forces. VASP gives the energies, forces and stresses, and our own optimiser moves the atoms and the cell, with the stress corrected for the finite cutoff.", "caveats": ["Its measured Zn–S and Ge–S bonds are about equally long, so Zn and Ge are probably mixed in the real crystal. Here they are ordered."]}, "notes": ["Its times may leave out other runs that it had begun."], "structure": {"relaxed_in": null, "starting_structure": "a measured one from the Crystallography Open Database", "before_relaxation": {"space_group": "Fddd", "origin_choice": 2, "cell": {"a": 12.234, "b": 20.398, "c": 20.682}, "sites": [["Eu", "8a", 0.125, 0.125, 0.125], ["Eu", "8b", 0.125, 0.125, 0.625], ["Eu", "16g", 0.125, 0.125, 0.3732], ["Zn", "32h", 0.0862, 0.3041, 0.2498], ["Ge", "32h", 0.1241, 0.2625, 0.7505], ["S", "32h", 0.0007, 0, 0.9167], ["S", "32h", 0.0013, 0.2503, 0.667], ["S", "32h", 0.0044, 0.345, 0.4991], ["S", "32h", 0.0149, 0.0794, 0.7512]]}}, "notes_on_the_results": {"notes": ["It was stopped before it finished."]}, "run_times": {"this_calculation": ["The learned potential PET-OMat, first guess at the structure, which DFT may not use (56 atoms): 8 s on 4 vCPUs (Intel Xeon).", "VASP, LAK single point, unfinished (56 atoms, 4 k-points, spin-polarised, light settings): 6.0 h on 16 vCPUs (Intel Xeon).", "VASP, LAK single point (56 atoms, 4 k-points, spin-polarised, light settings): 3.5 h on 16 vCPUs (AMD EPYC).", "The learned potential PET-OMat, finite-difference Hessian to precondition DFT's relaxation (56 atoms): 21 s on 4 vCPUs (AMD EPYC).", "VASP, LAK relaxation, unfinished (56 atoms, 2×2×2 k-mesh, spin-polarised): 5.0 h on 32 vCPUs (AMD EPYC).", "Together these used 313 vCPU-hours."]}}